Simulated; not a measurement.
{"formula": "Tl5SbSe4Cl2", "space_group": "Amm2", "property": "electric field gradients and quadrupole couplings", "method": {"name": "r²SCAN+rVV10", "program": "dft", "known_error": "In our tests on 74 crystals, 83 quadrupole couplings of various elements lay typically 10% from the measured ones, and within 25% four times in five, though small ones can be far off."}, "notes": ["The gradients are for atoms at rest. Vzz is the tensor's principal value of largest size. A coupling is the size of eQVzz/h, for the isotope's tabulated quadrupole moment Q (Stone, IAEA, INDC(NDS)-0833, 2021). A site's number counts its element's sites in the structure's order.", "Spin–orbit coupling is left out, which can move the gradients at and beside Tl and Sb. In our tests it moved some heavy elements' by next to nothing, and Bi's in Bi₂Se₃ by over half.", "We haven't compared a gradient at Tl1 and Tl2 with measurement, so the known error doesn't cover it.", "The remaining notes are on the crystal's structure and ground state.", "Without spin–orbit coupling, a narrow gap in r²SCAN+rVV10 of a compound of Sb, Te, Hg or Tl can be too wide as well as too narrow."], "caution": "Some of these results are doubtful; see the notes after them.", "structure": {"cell": {"a": 9.803, "b": 9.907, "c": 7.901}, "sites": [["Tl", "2a", 0, 0, 0], ["Tl", "8f", 0.2478, 0.1828, 0.4256], ["Sb", "2b", 0.5, 0, -0.0202], ["Se", "4c", 0.287, 0, 0.8084], ["Se", "4e", 0.5, 0.209, 0.1522], ["Cl", "4d", 0, 0.2822, 0.1879]], "relaxed_in": "r²SCAN+rVV10", "starting_structure": "a calculated one from the Alexandria database"}, "values": {"sites": {"Tl1": {"Vzz_1e21_V_per_m2": -8.07, "asymmetry": 0.53}, "Tl2": {"Vzz_1e21_V_per_m2": -5.81, "asymmetry": 0.99}, "Sb": {"Vzz_1e21_V_per_m2": -1.47, "asymmetry": 0.08, "isotope": "121Sb", "quadrupole_coupling_size_MHz": 19.3, "highest_NQR_line_MHz": 5.79}, "Se1": {"Vzz_1e21_V_per_m2": 39.9, "asymmetry": 0.04}, "Se2": {"Vzz_1e21_V_per_m2": 39.7, "asymmetry": 0.11}, "Cl": {"Vzz_1e21_V_per_m2": -2.17, "asymmetry": 0.12, "Vzz_axis": "at 58° to its shortest bond (to Tl)", "isotope": "35Cl", "quadrupole_coupling_size_MHz": 4.28, "highest_NQR_line_MHz": 2.14}}}, "ground_state": {"method": "r²SCAN+rVV10", "program": "dft", "energy_above_hull_meV_per_atom": 58, "magnetic_order": "none"}, "notes_on_the_results": {"notes": ["Among the atoms of Cl, Vzz lies along 2 different directions.", "By Löwdin's projections, Cl's p orbital along the axis of Vzz holds 1.85 electrons, and the two across it 1.80 each on average. These counts move charge from anions to cations, so they compare only between sites with like neighbours, and to about 0.03 electron. In our tests an imbalance of under 0.2 electron followed the gradient poorly.", "Where the asymmetry is near 1, Vzz's sign and axis say little.", "The remaining notes are on the crystal's structure and ground state.", "The crystal's relaxation moved far from the starting structure."]}, "run_times": {"this_property": ["r²SCAN+rVV10 single point with electric field gradients (12 atoms, 108 k-points): 36 s on 4 vCPUs (Intel Xeon).", "r²SCAN+rVV10 single point (12 atoms, 108 k-points): 54 s on 4 vCPUs (Intel Xeon).", "Together these used 6.0 vCPU-minutes."]}}